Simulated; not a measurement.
{"formula": "In3TiBr6", "space_group": "P2_1/c", "property": "orbital make-up of the electronic states", "method": {"name": "r²SCAN+U+rVV10 (U = 1.4 eV on Ti), with Löwdin's projections of the states", "program": "our DFT code", "known_error": "In our tests on eleven compounds of Cr to Ni, VASP's U, which acts on other orbitals than our DFT code's, gave the d states 1 to 9 points more of the valence edge, in one made the lowest empty state another band's, and moved the d states' centre up by up to 0.4 eV and the anion's p down by up to 0.6 in the five where those were compared, while another choice of orbitals often changes a share by 10 to 60% of itself."}, "notes": ["Our DFT code projects the states on free atoms' orbitals, made orthogonal by Löwdin's method, and our own script averages over energy, so counts and shares are approximate.", "A shell's centre is the mean energy of the middle 80% of its filled states, over all its element's atoms, and its marks are the means around their 10% and 90% points. Its count includes its share of the bonds, so a formally empty shell has one too.", "Energies are from the valence-band top, and states are counted down to −17 eV. A shell may have gaps between its marks, so its centre is a mean and needn't be a level. Weight in a distant band can pull a mark far out, and the centre too.", "The U lowers the filled states of the shell that it acts on and raises the empty ones, so these figures depend on its size.", "The shares of the highest filled and the lowest empty state are means over any states that are degenerate with them. Those within 0.3 eV can differ, since a flatter band nearby can outweigh that state.", "The rest of the states lies in shells that aren't named, such as most elements' outer s, or in no orbital, as between the atoms. Most metals' empty p shells aren't projected on, so their neighbours' counts and shares take in part of that weight.", "These states are calculated without spin–orbit coupling, which would split Br 4p and In 5p.", "The remaining notes are on the crystal's structure and ground state.", "In our tests on five chlorides and bromides, the gap in r²SCAN with a U was up to 1.5 eV too narrow.", "r²SCAN+U+rVV10 can choose the wrong magnetic order, or give one to a crystal that really has none.", "A U can give moments to a compound with one d electron that really has none, as it does the metal SrVO₃, and VO₂, whose ions really pair."], "caution": "The crystal's structure or ground state is in some doubt; see the notes after the results.", "values": {"filled_shells": {"In 5s": {"electrons_per_atom": 1.9, "centre_eV": -2.76, "lower_mark_eV": -5.2, "upper_mark_eV": -0.6}, "In 5p": {"electrons_per_atom": 0.9, "centre_eV": null, "lower_mark_eV": null, "upper_mark_eV": -1.5}, "Ti 3d": {"electrons_per_atom": 2.5, "centre_eV": -2.39, "lower_mark_eV": -6.0, "upper_mark_eV": -0.3}, "Br 4p": {"electrons_per_atom": 5.4, "centre_eV": -2.95, "lower_mark_eV": -4.6, "upper_mark_eV": -1.4}}, "shares_within_0.3_eV_of_the_valence_band_top_percent": {"Ti 3d": 36, "Br 4p": 32, "In 5s": 24, "In 5p": 7, "the rest": 1}, "shares_within_0.3_eV_of_the_conduction_band_bottom_percent": {"Ti 3d": 85, "Br 4p": 9, "In 5p": 4, "In 5s": 1, "the rest": 1}, "shares_of_the_highest_filled_state_percent": {"Br 4p": 36, "Ti 3d": 32, "In 5s": 23, "In 5p": 8, "the rest": 2}, "shares_of_the_lowest_empty_state_percent": {"Ti 3d": 86, "In 5p": 7, "Br 4p": 5, "the rest": 1}, "other_spins_edge_below_the_valence_band_top_eV": 0.37, "other_spins_edge_above_the_conduction_band_bottom_eV": 0.59, "top_and_bottom_have_opposite_spins": false}, "structure": {"cell": {"a": 7.002, "b": 8.615, "c": 11.815, "beta": 118.17}, "sites": [["In", "2a", 0, 0, 0], ["In", "4e", 0.1881, 0.0881, 0.7429], ["Ti", "2d", 0.5, 0, 0.5], ["Br", "4e", 0.1508, 0.15, 0.4667], ["Br", "4e", 0.287, 0.7445, 0.4246], ["Br", "4e", 0.4163, 0.0714, 0.2662]], "relaxed_in": "r²SCAN+U+rVV10 (U = 1.4 eV on Ti)", "starting_structure": "a calculated one from the Alexandria database"}, "ground_state": {"method": "r²SCAN+U+rVV10", "program": "our DFT code", "energy_above_hull_meV_per_atom": 23, "magnetic_order": "ferromagnetic", "kind_of_order_is_decided_in_this_method": false}, "notes_on_the_results": {"notes": ["Part of In 5p lies far down, among the s bands, which pull its lower mark down to −15.2 eV, and can pull its centre too, which comes out at −5.00 eV, so neither is given as a value.", "The remaining notes are on the crystal's structure and ground state.", "The magnetic order is undecided, since the lowest states are too close to rank with confidence. The spins lie 7.0 Å or more apart and hardly couple, so they would be paramagnetic at all but the lowest temperatures.", "The gap depends on the order: in r²SCAN+U+rVV10 and on the same k-points, another state, with opposed spins and no net moment, has a gap that is 0.15 eV wider.", "The electrons with a U may settle in several states, and this is the lowest that a search found in this cell."]}, "run_times": {"this_property": ["Our DFT code, r²SCAN+U+rVV10 single point with density of states (20 atoms, 36 k-points, 336-point k-mesh for the density of states, spin-polarised): 3.6 min on 16 vCPUs (Intel Xeon)."]}}